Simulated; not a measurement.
{"formula": "NbWFe4", "space_group": "P-3m1", "property": "relaxed structure and formation energy", "method": {"name": "r²SCAN", "program": "dft", "known_error": "On magnetic metals in our tests, it missed measured formation enthalpies by 0.08 eV per atom and volumes by 2% on average. Its competing phases and elements may have used any of our builds. Put on one zero, their energies agreed within 0.13 meV per atom in nine of ten, but about one magnetic run in fifty ended in another state."}, "notes": ["A learned potential took the relaxation's first steps, and DFT finished it. No distortion of lower symmetry was looked for, except any that an order of spins or orbitals brings, so the crystal may be unstable against one.", "The values with spin–orbit coupling rest on a further run, with no atom moved and the spins started along c. All the others leave it out.", "The hull is built from a list of measured and predicted phases of these elements, in the same method. Most of those were relaxed by a learned potential and then loosely by DFT, which in a few left the potential's cell as it was.", "In our tests the cohesive energies of 22 transition metals missed by 0.4 eV per atom on average, and a compound carries its elements' errors in proportion.", "The states at the Fermi level are averaged over about 0.1 eV.", "A label such as Fe1 counts that element's sites, in the structure's order.", "The formation energy is relative to bcc Nb, bcc W and ferromagnetic bcc Fe.", "Our list of phases has no other structure of this formula, so none was compared.", "r²SCAN puts the magnetic metals Cr, Fe and Co too low in energy beside many of their compounds, so one that has been made can seem unstable, most of all where that element is among its competing phases. In our tests, the formation energies of CoSb, Co₂P, Zr₂Co, HfCo₂, FeGe, FeSi and Cr₃Si lay about 0.1 to 0.2 eV per atom above measured ones, but those of Pt's alloys with Cr or Fe (CrPt₃, FePt, FePt₃ and Fe₃Pt) lay about as far below.", "r²SCAN can give a metal moments that are too large, or that the real one lacks, and can choose the wrong order."], "structure": {"cell": {"a": 4.836, "c": 7.887}, "sites": [["Nb", "2d", "1/3", "2/3", 0.067], ["W", "2d", "1/3", "2/3", 0.4479], ["Fe", "1a", 0, 0, 0], ["Fe", "1b", 0, 0, 0.5], ["Fe", "6i", 0.1693, 0.8307, 0.7479]], "relaxed_in": "r²SCAN", "before_relaxation": {"source": "a guess, made by putting other elements into another crystal's structure, and relaxing or resizing it with learned potentials", "space_group": "P-3m1", "cell": {"a": 4.791, "c": 7.976}, "sites": [["Nb", "2d", "1/3", "2/3", 0.0799], ["W", "2d", "1/3", "2/3", 0.4538], ["Fe", "1a", 0, 0, 0], ["Fe", "1b", 0, 0, 0.5], ["Fe", "6i", 0.1697, 0.8303, 0.7487]]}}, "values": {"formation_energy_eV_per_atom": 0.057, "energy_above_hull_meV_per_atom": 84, "cohesive_energy_eV_per_atom": 5.45, "band_gap_eV": 0.0, "states_at_fermi_level_per_eV_per_atom": 0.8, "unenhanced_sommerfeld_coefficient_mJ_per_K2_per_mol_of_atoms": 1.89, "density_g_per_cm3": 10.4, "volume_Å3_per_atom": 13.31, "magnetic_order": "ferromagnetic", "kind_of_order_is_decided_in_this_method": true, "net_moment_μB_per_formula_unit": 9.68, "formation_energy_with_spin_orbit_eV_per_atom": 0.06, "band_gap_with_spin_orbit_eV": 0.0, "states_at_fermi_level_with_spin_orbit_per_eV_per_atom": 0.8, "dimensions_of_bonding": 3, "is_polar": false, "nearest_neighbours_Å": {"Fe–Fe": 2.38, "W–Fe": 2.74, "Nb–Fe": 2.82}, "neighbours": {"Nb": "12 Fe (6 at 2.82, 3 at 2.84 and 3 at 2.87 Å), 3 Nb at 2.99 Å and 1 W at 3.00 Å", "W": "12 Fe (3 at 2.74, 3 at 2.82 and 6 at 2.87 Å), 3 W at 2.91 Å and 1 Nb at 3.00 Å", "Fe1": "6 Fe at 2.44 Å and 6 Nb at 2.84 Å [icosahedron]", "Fe2": "6 Fe at 2.42 Å and 6 W at 2.82 Å [icosahedron]", "Fe3": "6 Fe at 2.38 to 2.46 Å, 3 W (1 at 2.74 and 2 at 2.87 Å) and 3 Nb (2 at 2.82 and 1 at 2.87 Å) [icosahedron]"}, "lowest_mixture_of_other_formulas": [{"formula": "NbFe5", "space_group": "F-43m", "share_of_atoms": 0.667, "formation_energy_eV_per_atom": -0.019, "structure_is_from": "Alexandria"}, {"formula": "NbW3", "space_group": "Fm-3m", "share_of_atoms": 0.222, "formation_energy_eV_per_atom": -0.062, "structure_is_by_analogy": true}, {"formula": "Fe", "share_of_atoms": 0.111}], "energy_above_that_mixture_meV_per_atom": 84}, "run_times": {"relaxation_and_ground_state": ["The learned potential PET-OMat, first guess at the structure, which DFT may not use (12 atoms): 8 s on 4 vCPUs (Intel Xeon).", "r²SCAN single point, 8 runs (12 atoms): from 10 s (75 k-points, spin-polarised) to 22 s (243 k-points, spin-polarised, light settings) on 4 vCPUs (AMD EPYC), summing to 2.3 min.", "r²SCAN single point, 11 runs (spin-polarised): from 16 s (12 atoms, 700 k-points) to 53 s (24 atoms, 400 k-points) on 16 vCPUs (AMD EPYC), summing to 4.8 min.", "r²SCAN relaxation, 5 runs (spin-polarised): from 16 s (12 atoms, 288 k-points, 6 steps) to 1.8 min (24 atoms, 128 k-points, 7 steps) on 16 vCPUs (AMD EPYC), summing to 3.8 min.", "r²SCAN single point with band energies (12 atoms, 800 k-points, bands at 190 k-points, spin-polarised): 38 s on 16 vCPUs (AMD EPYC).", "r²SCAN single point with density of states (12 atoms, 144 k-points, 1,152-point k-mesh for the density of states, spin-polarised): 14 s on 16 vCPUs (AMD EPYC).", "r²SCAN+SOC single point with density of states (12 atoms, 144 k-points, 1,152-point k-mesh for the density of states): 45 s on 16 vCPUs (AMD EPYC).", "Together these used 2.9 vCPU-hours."]}}